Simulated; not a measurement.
{"formula": "NaInTe2", "space_group": "I4/mcm", "property": "relaxed structure and ground state", "method": {"name": "PBE", "program": "dft", "in_general": "The crystal is relaxed with density functional theory in a plane-wave PAW code, using PBE, a GGA functional, with spin. DFT starts from a learned potential's guess (PET-MAD or PET-OMat) where that lies near the starting structure, and from the starting structure too where the guess goes far. A few collinear magnetic orders are tried wherever a moment survives, and the relaxation keeps the starting symmetry unless such an order lowers it. All this is at 0 K, for perfectly ordered crystals, without zero-point energy, spin–orbit coupling, a Hubbard U or long-range dispersion forces.", "caveats": ["Spin–orbit coupling, which is left out, may narrow this gap. In our tests on 257 tellurides, pooled over methods from PBE and r²SCAN to hybrids and G₀W₀, it took 0.2 eV off the gap in the median, and up to 0.6."]}, "values": {"volume_Å3_per_atom": 32.21, "density_g_per_cm3": 5.06, "formation_energy_eV_per_atom": -0.579, "band_gap_eV": 0.62, "least_direct_gap_eV": 0.75, "magnetic_order": "none"}, "structure": {"cell": {"a": 8.418, "c": 7.273}, "sites": [["Na", "4a", 0, 0, 0.25], ["In", "4b", 0, 0.5, 0.25], ["Te", "8h", 0.1848, 0.6848, 0]], "relaxed_in": "PBE", "starting_structure": "a measured one from the Crystallography Open Database", "before_relaxation": {"space_group": "I4/mcm", "cell": {"a": 8.33, "c": 7.27}, "sites": [["Na", "4a", 0, 0, 0.25], ["In", "4b", 0, 0.5, 0.25], ["Te", "8h", 0.18, 0.68, 0]]}}, "measured": ["Measured at an unlisted temperature: a = 8.330 Å and c = 7.270 Å (Zeitschrift für Naturforschung B 27, 1308, 1972; COD 7222839). The relaxed volume is 2.2% larger. In the measured cell, the relaxed fractional coordinates put every atom within 0.06 Å of its measured place."], "notes_on_the_results": {"notes": ["Relaxed NaInTe₂: space group I4/mcm, 8 atoms in the primitive cell, 32.21 Å³ per atom, 5.06 g/cm³", "Neighbours: Na has 8 Te at 3.57 Å. In has 4 Te at 2.85 Å [InTe₄ tetrahedron, angles 101 to 114°]. Te has 2 In at 2.85 Å (79° apart) and 4 Na at 3.57 Å. The shortest Na–Na distance is 3.64 Å and In–In 3.64 Å.", "Formation energy: −0.579 eV per atom, from bcc Na (space group Im-3m), tetragonal In (space group I4/mmm) and trigonal Te (space group P3_121).", "Magnetism: no moments survive from a start with parallel spins.", "Band gap (PBE): 0.62 eV, indirect, from a point near k = (0.2, 0.2, 0) to the zone-boundary point k = (1, 0, 0). The least direct gap is 0.75 eV, at the zone-boundary point k = (1, 0, 0). Spin–orbit coupling, which is left out, may narrow this gap. In our tests on 257 tellurides, pooled over methods from PBE and r²SCAN to hybrids and G₀W₀, it took 0.2 eV off the gap in the median, and up to 0.6. Here k is in the reciprocal axes of the conventional cell."]}, "run_times": {"this_calculation": ["PBE single point (8 atoms, 32 k-points, spin-polarised): 7 s on 4 vCPUs (AMD EPYC).", "PBE relaxation, 2 runs (8 atoms): 9 s (72 k-points, 5 steps) and 9 s (192 k-points, 4 steps) on 4 vCPUs (AMD EPYC).", "PBE single point with band energies, 2 runs (8 atoms, 5×5×5 k-mesh): 5 s (bands at 16 k-points) and 6 s (bands at 59 k-points) on 4 vCPUs (AMD EPYC).", "Together these used 2.4 vCPU-minutes."]}}